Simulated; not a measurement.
{"formula": "MgCrO4", "space_group": "Cmcm", "property": "point defect", "of": {"defect": "interstitial O"}, "method": {"name": "HSE06 supercell at one k-point, with the atoms held where r²SCAN left them after a search in PBEsol, and corrected for its size", "program": "VASP 6.6.1, with our DFT code for the band gap and the permittivities, and pydefect 0.10.1 for the correction", "known_error": "This sort of defect wasn't checked systematically, but donors' levels deeper than 0.1 eV were 0.3 eV from measured ones on average, and anion vacancies' 0.5 eV."}, "notes": ["Charges from +2 to −2 were calculated, in a supercell of 96 atoms whose images lie 11.0 Å apart. There, at one mean-value k-point, away from Γ, VASP relaxed 16 defect structures with PBEsol, and then, with r²SCAN, the best at each charge that the defect held. A relaxation stops, often at its first step in the second functional, once it is predicted to gain under 4 meV more in the first or 8 meV in the second, and that gain is counted. One that runs out of steps may have up to 50 meV left. The size correction (after Kumagai and Oba) uses a static permittivity of 5.9 to 9.6 by axis.", "Each charge's spin was chosen in PBEsol, at a k-point that splits degenerate levels, so a higher one may be the true one. Only its likeliest places were calculated, so a lower one may have been missed. Only the nearest neighbours are listed, so longer bonds may be left out.", "The remaining notes are on the crystal's structure and ground state.", "In a chromate or an alkali metal's vanadate, the gap in r²SCAN can be too wide, as four were by 15 to 23% in our tests."], "caution": "Some of these results are doubtful; see the notes after them.", "values": {"host_band_gap_eV": 3.78, "stable_charges": [2, 1, 0], "transition_levels": [{"charges": "+2/+1", "above_valence_band_eV": 0.08, "below_conduction_band_eV": 3.71}, {"charges": "+1/0", "above_valence_band_eV": 1.17, "below_conduction_band_eV": 2.61}]}, "structure": {"cell": {"a": 5.485, "b": 8.314, "c": 6.345}, "sites": [["Mg", "4a", 0, 0, 0], ["Cr", "4c", 0, 0.3587, 0.25], ["O", "8f", 0, 0.2467, 0.0438], ["O", "8g", 0.2479, 0.973, 0.25]], "relaxed_in": "r²SCAN", "starting_structure": "a calculated one from the Materials Project"}, "ground_state": {"method": "r²SCAN", "program": "our DFT code", "energy_above_hull_meV_per_atom": 0, "magnetic_order": "none"}, "notes_on_the_results": {"notes": ["VASP then ran HSE06 on four of the defect's structures and on the perfect cell, with the atoms held. Those are the states that were stable in r²SCAN or might become so, and the hybrid hasn't tested any other charge. The valence-band top is the perfect cell's highest level, moved by r²SCAN's step from its k-point to the true top, and the gap of 3.8 eV is HSE06's by our DFT code.", "As the Fermi level rises through the gap, the defect's charge goes from +2 to +1, then 0. (+2/+1) lies 0.08 eV above the valence-band top and 3.71 eV below the conduction-band bottom. (+1/0) lies 1.17 eV above the valence-band top and 2.61 eV below the conduction-band bottom. No negative state was found to be stable in the gap.", "Counting from the valence-band top, the study from r²SCAN's energies, in the same gap, has (+1/0) at 1.21 eV.", "At a charge of 0, it has 1 O at 1.47 Å and 1 Cr at 1.78 Å. At a charge of +1, with one unpaired electron and 81% of the atoms' spin on two O, it has 1 O at 1.34 Å. At a charge of +2, it has 2 O at 1.42 to 1.49 Å.", "At a charge of +2, HSE06 leaves a force of 1.4 eV/Å, net of any in the perfect cell, on an atom, so that state might gain up to some tenths of an eV by relaxing.", "That near the valence-band top, and at so high a charge, (+2/+1) may not lie in the gap at all, given the error of the correction for the cell's size.", "In the study in r²SCAN, the last hole at a charge of +2 is bound hardly more deeply, if at all, than one that traps itself in the perfect crystal, which gains perhaps 0.25 eV with its self-interaction avoided. So it may belong or pass to the host, and that charge may not be stable. In such a compound of Cr, HSE06's gap may be too wide as well as too narrow, and the levels' depths err with it."]}, "run_times": {"this_property": ["Our DFT code, r²SCAN single point (12 atoms, 60 k-points): 5 s on 4 vCPUs (AMD EPYC).", "Our DFT code, HSE06 single point with band energies (12 atoms, 84 k-points, bands at 1 k-point): 33 s on 16 vCPUs (AMD EPYC).", "Our DFT code, r²SCAN single point with band energies (12 atoms, 180 k-points, bands at 4 k-points): 7 s on 4 vCPUs (AMD EPYC).", "Our DFT code, r²SCAN DFPT Γ-point phonons, permittivity and Born charges with their ground state (12 atoms, 128 k-points, further k-points of its own for the field's response): 27 s on 16 vCPUs (AMD EPYC).", "pydefect, finite-size charge corrections, 18 runs: 2 to 4 s each on 4 vCPUs, summing to 40 s.", "Its runs, timed or not, include those on the perfect crystal, and the semilocal search for the defect's structures."]}}